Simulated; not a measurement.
{"material": "amorphous Sb₅₀Se₅₀", "family": "infrared chalcogenide glasses", "design": {"base": "Se", "second": "Sb", "second_percent": 50, "third": null, "third_percent": 0, "fourth": null, "fourth_percent": 0}, "nominal_atomic_percent": {"Sb": 50.0, "Se": 50.0}, "method": "One cell of this glass, which learned potentials quenched from the melt and DFT then relaxed. One cell's values scatter about the glass's. The melts were cooled under a load, which was chosen to bring six trial glasses near their measured densities. So fast a quench leaves more disorder than a real glass has, and the composition may really crystallise or unmix. VASP then calculated the cells in r²SCAN+rVV10 at one k-point, without spin. A cell counts as relaxed if no force is over 0.15 eV/Å. A learned potential proposes how the ions follow a strain or a field, and directions in which it slides are pinned. That can leave one cell's modulus a fifth too high. The moduli are Voigt's averages, an upper bound. Neighbours are counted within 0.4 Å of the sum of their covalent radii but not across four-membered rings, and their means are over the atoms. The mean bond length averages each kind of bond's median. The formation energy is from the elements' crystals and molecules, whose runs had their own cutoff and k-meshes, with no correction. The electrons' responses are plain r²SCAN's. The spectrum is of independent electrons on a finer mesh, with the empty bands raised by HSE06's shift. Tauc's line is fitted where α is 100,000 to 400,000 per cm. The index is at 1550 nm, from that spectrum alone. The index leaves out the defects' absorption, below the Tauc gap or under 0.25 eV in r²SCAN. A nearly gapless cell's index can be a fifth from the others'.", "check_against_measurements": {"summary": "Against measurements on chalcogenide films and glasses, this method's mean error, and its root-mean-square error in a change, were: density 3% low and 4% (32 cases, and 1 with no value); Young's modulus 14% low and 20% (32 cases); index 7% high and 11% (18 cases); dielectric constant κ 4% high and 24% (8 cases, and 2 with no value); Tauc gap 22% low and 29% (27 cases). Over amorphous materials of all sorts, they were 1% high and 2% for 50 bond lengths, and 1% high and 13% for 53 coordination numbers. Between like materials the Tauc gap did no better than predicting no change. There were too few cases to judge dielectric constant κ. No formation energy or thermal conductivity was compared.", "properties": {"density": {"bar": "met", "least_change_taken_as_resolved": "10%"}, "Young's modulus": {"bar": "missed, with an error in a change of 20%, against a bar of 13% and 44% for predicting no change", "least_change_taken_as_resolved": "22%"}, "refractive index": {"bar": "missed, with an error in a change of 11%, against a bar of 3.5% and 22% for predicting no change", "least_change_taken_as_resolved": "13%"}, "mean bond length": {"bar": "missed, with an error in a change of 2.7% among films, against a bar of 2% and 22% for predicting no change", "least_change_taken_as_resolved": "4%"}, "mean coordination number": {"bar": "missed, with an error in a change of 13% (15% among films), against a bar of 10% and 69% for predicting no change", "least_change_taken_as_resolved": "17%"}}, "failed": {"Tauc gap, between like materials": "an error in a change of 29%, against a bar of 9% and 24% for predicting no change"}}, "atoms_in_the_cell": {"Sb": 50, "Se": 50}, "density_g_per_cm3": 5.417, "youngs_modulus_gpa": 22.656, "mean_coordination": 2.62, "mean_bond_length_angstrom": 2.701, "formation_energy_ev_per_atom": -0.13, "static_dielectric_constant": 27.383, "refractive_index": 3.805, "tauc_gap_ev": 0.937, "bulk_modulus_gpa": 17.434, "shear_modulus_gpa": 8.827, "electronic_dielectric_constant": 12.985, "hse06_gap_between_levels_at_gamma_ev": 1.102, "failures": [], "structure_from_the_learned_potential": {"cubic_cell_side_angstrom": 14.43, "positions_angstrom": {"Sb": [[8.695, 6.999, 3.318], [10.909, 11.335, 0.256], [7.336, 12.088, 9.553], [6.06, 7.376, 5.391], [13.153, 4.105, 6.007], [6.271, 9.93, 11.132], [6.404, 5.311, 7.406], [7.931, 0.048, 5.971], [3.411, 8.214, 6.24], [3.331, 1.642, 14.367], [0.624, 3.54, 13.693], [11.957, 3.404, 1.562], [6.132, 3.232, 12.066], [10.265, 11.515, 6.986], [1.787, 1.458, 3.513], [12.807, 2.964, 12.019], [8.659, 14.007, 12.497], [5.08, 1.86, 8.173], [2.99, 9.052, 11.78], [2.171, 9.808, 1.959], [11.73, 1.054, 13.977], [6.982, 10.134, 7.31], [9.472, 8.187, 9.351], [6.977, 8.737, 0.19], [4.936, 5.94, 3.113], [14.237, 12.728, 6.919], [13.918, 5.68, 2.275], [3.233, 7.237, 8.958], [12.261, 7.966, 6.105], [13.865, 9.818, 4.472], [3.471, 5.912, 13.078], [4.297, 7.923, 1.101], [10.995, 7.242, 1.445], [3.97, 12.789, 2.79], [7.98, 9.738, 2.741], [1.054, 1.763, 8.91], [13.634, 13.105, 2.481], [12.033, 0.126, 9.526], [9.161, 2.83, 7.377], [11.801, 5.3, 8.306], [0.116, 11.387, 13.302], [2.552, 12.911, 10.814], [11.583, 6.947, 12.025], [6.181, 1.947, 2.382], [0.327, 7.563, 8.97], [3.637, 1.822, 11.452], [8.285, 12.556, 0.576], [9.708, 3.45, 3.462], [4.249, 10.939, 6.612], [2.687, 4.765, 5.65]], "Se": [[0.364, 13.683, 0.202], [10.244, 8.519, 13.751], [5.947, 3.105, 6.002], [3.165, 10.636, 9.646], [13.862, 5.258, 9.905], [11.76, 5.866, 4.595], [7.111, 5.687, 1.677], [1.887, 13.187, 4.254], [0.536, 6.087, 6.31], [12.111, 12.295, 5.338], [5.749, 0.574, 0.217], [11.091, 13.578, 1.807], [9.921, 8.926, 5.797], [1.545, 4.254, 2.952], [4.325, 4.046, 0.302], [10.796, 3.142, 9.375], [13.067, 12.161, 9.17], [2.134, 2.223, 6.028], [1.251, 7.988, 3.559], [9.286, 6.232, 11.017], [11.15, 13.309, 12.178], [10.888, 2.21, 5.414], [6.48, 8.155, 9.038], [0.651, 10.17, 6.739], [5.556, 5.709, 11.522], [2.022, 4.201, 11.584], [4.858, 10.689, 4.03], [14.249, 0.888, 11.169], [0.247, 6.033, 14.196], [13.638, 1.146, 3.375], [10.5, 4.948, 0.058], [8.628, 1.193, 2.669], [11.931, 8.852, 10.295], [4.892, 13.797, 11.356], [10.625, 10.015, 2.534], [8.97, 5.34, 6.718], [8.883, 10.222, 11.023], [14.216, 9.662, 0.758], [7.104, 2.554, 9.685], [0.508, 8.514, 11.556], [3.397, 4.725, 8.328], [5.275, 0.212, 4.128], [2.343, 13.961, 8.39], [5.889, 13.864, 7.521], [8.37, 12.045, 5.224], [9.657, 14.074, 8.025], [2.744, 11.145, 13.436], [13.397, 1.155, 7.445], [9.331, 1.905, 13.423], [6.352, 11.189, 13.823]]}}, "structure_relaxed_by_dft": {"cubic_cell_side_angstrom": 14.544, "positions_angstrom": {"Sb": [[8.746, 7.068, 3.413], [11.003, 11.439, 0.264], [7.265, 12.273, 9.695], [6.02, 7.472, 5.432], [13.239, 4.141, 6.049], [6.402, 9.999, 11.25], [6.452, 5.378, 7.448], [8.105, 0.129, 6.084], [3.384, 8.303, 6.326], [3.358, 1.646, 14.51], [0.566, 3.513, 13.779], [12.039, 3.45, 1.563], [6.112, 3.138, 12.105], [10.309, 11.594, 6.889], [1.871, 1.423, 3.565], [12.944, 2.929, 12.006], [8.811, 14.207, 12.582], [5.063, 1.866, 8.188], [3.063, 9.056, 11.885], [2.265, 9.901, 2.006], [11.937, 1.038, 14.084], [7.031, 10.376, 7.398], [9.718, 8.553, 9.426], [6.994, 8.798, 0.25], [4.945, 6.01, 3.146], [14.252, 12.874, 6.865], [14.004, 5.672, 2.349], [3.277, 7.255, 9.026], [12.348, 8.088, 6.117], [13.954, 9.858, 4.407], [3.501, 5.886, 13.123], [4.297, 7.969, 1.12], [11.022, 7.306, 1.525], [4.145, 12.904, 2.817], [8.037, 9.797, 2.8], [1.087, 1.695, 9.041], [13.824, 13.16, 2.487], [12.102, 0.159, 9.587], [9.202, 2.899, 7.447], [11.92, 5.359, 8.37], [0.147, 11.312, 13.41], [2.542, 12.906, 10.903], [11.555, 7.004, 12.171], [6.272, 1.995, 2.389], [0.371, 7.596, 9.063], [3.59, 1.711, 11.581], [8.381, 12.702, 0.542], [9.821, 3.47, 3.505], [4.246, 11.028, 6.678], [2.68, 4.725, 5.741]], "Se": [[0.387, 13.636, 0.161], [10.214, 8.518, 13.909], [5.92, 3.198, 6.052], [3.249, 10.654, 9.748], [13.965, 5.311, 10.003], [11.82, 5.955, 4.689], [7.16, 5.745, 1.754], [2.004, 13.287, 4.23], [0.534, 6.099, 6.377], [12.148, 12.496, 5.293], [5.801, 0.6, 0.223], [11.272, 13.599, 1.821], [10.007, 9.045, 5.661], [1.471, 4.209, 3.038], [4.369, 4.048, 0.275], [10.838, 3.251, 9.448], [13.069, 12.299, 9.123], [2.147, 2.162, 6.109], [1.294, 8.117, 3.646], [9.288, 6.518, 10.928], [11.289, 13.485, 12.288], [10.959, 2.212, 5.506], [6.686, 8.362, 9.074], [0.549, 10.348, 6.712], [5.522, 5.598, 11.505], [2.023, 4.198, 11.716], [4.935, 10.784, 4.111], [14.359, 0.803, 11.252], [0.196, 5.992, 14.353], [13.843, 1.086, 3.366], [10.485, 5.018, 0.186], [8.715, 1.217, 2.735], [12.069, 9.011, 10.614], [4.883, 13.85, 11.479], [10.66, 10.138, 2.531], [8.973, 5.325, 6.592], [8.973, 10.563, 11.113], [14.491, 9.527, 0.731], [7.089, 2.511, 9.73], [0.592, 8.488, 11.669], [3.433, 4.762, 8.368], [5.381, 0.248, 4.133], [2.303, 13.966, 8.484], [5.946, 14.051, 7.492], [8.441, 12.284, 5.15], [9.695, 14.116, 8.145], [2.779, 11.148, 13.536], [13.491, 1.302, 7.584], [9.488, 1.904, 13.688], [6.467, 11.283, 13.946]]}}, "run_times": ["melt and quench on a learned NEP in LAMMPS, and an anneal on PET-MAD-S 1.6, 6 runs (100 atoms): 675 to 1,226 s each on 4 vCPUs (AMD EPYC, Intel Xeon).", "r²SCAN+rVV10 relaxation in VASP, 5 runs (100 atoms): 433 to 1,209 s each on 16 vCPUs (AMD EPYC, Intel Xeon).", "r²SCAN response to a field in VASP, 2 runs (100 atoms): 1,464 to 2,997 s each on 16 vCPUs (AMD EPYC, Intel Xeon).", "r²SCAN+rVV10 force constants in VASP, 2 runs (100 atoms): 423 to 739 s each on 16 vCPUs (AMD EPYC, Intel Xeon).", "r²SCAN+rVV10 elastic constants in VASP, 5 runs (100 atoms): 713 to 1,429 s each on 16 vCPUs (AMD EPYC, Intel Xeon).", "HSE06 levels in VASP, 3 runs (100 atoms): 148 to 236 s each on 16 vCPUs (AMD EPYC, Intel Xeon).", "r²SCAN optical spectrum in VASP, 3 runs (100 atoms): 549 to 749 s each on 16 vCPUs (AMD EPYC, Intel Xeon).", "r²SCAN response to a field in VASP, with no result: 5,948 s on 16 vCPUs (AMD EPYC)."]}